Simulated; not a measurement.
{"formula": "RbSc3F10", "space_group": "Pmma", "property": "Bader charges", "method": {"name": "r²SCAN, with Bader's analysis of the density", "program": "our DFT code", "known_error": "In our tests on over 100 crystals, our DFT code's and VASP's mean charges of an element differed by 0.01 e in the median, and by about 0.3 e at most, in perchlorates, where our DFT code's match a calculation with all the electrons."}, "notes": ["A Bader charge is not an oxidation state: in a salt it's usually smaller, and in an alloy it also counts how the atoms share the space.", "Our own script averages the atoms' charges, and gives any maximum of the density on a bond between two like atoms of a non-metal or metalloid to those atoms.", "The remaining notes are on the crystal's structure and ground state.", "The gap of a halide in r²SCAN is typically 25 to 35% too narrow, by our tests."], "structure": {"cell": {"a": 7.921, "b": 7.587, "c": 6.605}, "sites": [["Rb", "2e", 0.25, 0, 0.0145], ["Sc", "2b", 0, 0.5, 0], ["Sc", "4h", 0, 0.2299, 0.5], ["F", "2d", 0, 0.5, 0.5], ["F", "2f", 0.25, 0.5, 0.0745], ["F", "4i", 0.0215, 0, 0.677], ["F", "4k", 0.25, 0.2193, 0.4381], ["F", "8l", 0.0467, 0.3044, 0.8024]], "relaxed_in": "r²SCAN", "starting_structure": "a calculated one from the Materials Cloud three-dimensional crystals database, as copied in the data set Massive Atomic Diversity"}, "values": {"mean_charges_e": {"Rb": 0.93, "Sc": 2.28, "F": -0.78}, "mean_basin_volumes_Å3": {"Rb": 26.4, "Sc": 8.0, "F": 14.7}}, "ground_state": {"method": "r²SCAN", "program": "our DFT code", "energy_above_hull_meV_per_atom": 2, "magnetic_order": "none"}, "run_times": {"this_property": ["Our DFT code, r²SCAN single point with Bader charges (28 atoms, 96 k-points): 11 s on 16 vCPUs (AMD EPYC)."]}}